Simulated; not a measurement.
{"formula": "AgSiP", "space_group": "R3m", "property": "large polarons", "method": {"name": "r²SCAN, by Fröhlich's model and Feynman's solution of it, from the band masses, the Born charges and the vibrations at Γ", "program": "dft", "known_error": "In our tests on six simple semiconductors and halides, the electrons' coupling lay within 20% of the value that follows from measurements in five (listed by Devreese, arXiv:cond-mat/0004497) and was half of it in CuCl (whose measured phonon we took from memory), and holes, edges of d or f bands and compounds of Pb, Bi or Po weren't tested."}, "notes": ["Masses are in electron masses, at the polar phonons' energy from each band edge, and α is the Fröhlich coupling. The model leaves out short-range forces, which can trap a carrier whatever its α.", "Here k is in the reciprocal vectors of the cell that is given."], "caution": "Some of these results are doubtful; see the notes after them.", "values": {"electron_frohlich_coupling": 0.043, "electron_polaron_binding_meV": 1.3, "electron_polaron_mass_m_e": 0.18, "hole_frohlich_coupling": 0.085, "hole_polaron_binding_meV": 2.5, "hole_polaron_mass_m_e": 0.37, "mean_longitudinal_polar_phonon_meV": 31}, "structure": {"cell": {"a": 3.481, "c": 17.728}, "sites": [["Ag", "3a", 0, 0, 0], ["Si", "3a", 0, 0, 0.1365], ["P", "3a", 0, 0, 0.8626]], "relaxed_in": "r²SCAN", "starting_structure": "a guess, made by putting other elements into another crystal's structure, and relaxing or resizing it with learned potentials"}, "ground_state": {"method": "r²SCAN", "program": "dft", "energy_above_hull_meV_per_atom": 57, "magnetic_order": "none"}, "notes_on_the_results": {"notes": ["ε∞ is 11.82 and ε₀ is 12.5, and 1/ε∞ − 1/ε₀, as a mean over directions, is 0.00423. The longitudinal polar modes that screen most lie between 11 and 66 meV. One mean stands for them only roughly.", "Electrons, at a point near k = (0, 0.42, 0.33): the conductivity mass is 0.18, and α uses ⟨√m⟩² = 0.19. Summed over the polar modes, α is 0.04, and with a mean phonon of 31 meV the length √(ħ/2mω) is 25.4 Å. The polaron is bound by 1.3 meV, and its mass is 0.18. With the band's anisotropy, the coupling is taken to add to the polaron's mass as α = 0.05 would in a round band. By direction and band, the masses run from about 0.11 to 0.35 or more, so one mass stands for them only roughly.", "Holes, at a point near k = (0.14, 0.14, 1.5): the conductivity mass is 0.36, and α uses ⟨√m⟩² = 0.62. Summed over the polar modes, α is 0.09, and with a mean phonon of 29 meV the length √(ħ/2mω) is 14.5 Å. The polaron is bound by 2.5 meV, and its mass is 0.37. With the band's anisotropy, the coupling is taken to add to the polaron's mass as α = 0.13 would in a round band. By direction and band, the masses run from about 0.13 to 4.2 or more, so one mass stands for them only roughly. Another valley at a point near k = (0.29, 0.26, 0.07), 0.09 eV further from the gap, is left out.", "With so narrow a calculated gap, ε∞ and a light band's mass can be far off, and the polarons' values with them.", "The remaining notes are on the crystal's structure and ground state.", "At its size, the gap in r²SCAN is typically 20 to 40% too narrow, by our tests, and can be under half the real one."]}, "run_times": {"this_property": ["r²SCAN DFPT Γ-point phonons, permittivity and Born charges with their ground state (3 atoms, 392 k-points, 2,646-point k-mesh for the density and further k-points of its own for the field's response): 2.6 min on 4 vCPUs (Intel Xeon).", "r²SCAN single point with band energies, 7 runs (3 atoms, 196 k-points): from 4 s (bands at 1 k-point) to 21 s (bands at 197 k-points) on 4 vCPUs, summing to 70 s.", "Together these used 15 vCPU-minutes."]}}